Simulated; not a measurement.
{"formula": "CrFe14Ga", "space_group": "Cmmm", "property": "orbital make-up of the electronic states", "method": {"name": "r²SCAN, with Löwdin's projections of the states", "program": "our DFT code", "known_error": "In our tests on 61 crystals, our DFT code and VASP agreed within 0.05 eV on a centre and 1 point on a share nine times in ten, but another choice of orbitals often changes a share by 10 to 60% of itself, and typically moves a centre by 0.1 eV, or by 0.3 for an early metal's d and 0.7 for a metal's p."}, "notes": ["Our DFT code projects the states on free atoms' orbitals, made orthogonal by Löwdin's method, and our own script averages over energy, so counts and shares are approximate.", "A shell's centre is the mean energy of the middle 80% of its filled states, over all its element's atoms, and its marks are the means around their 10% and 90% points. Its count includes its share of the bonds, so a formally empty shell has one too.", "Energies are from the Fermi level, and states are counted down to −12 eV, or −17 for Cr 3d, Ga 4s and Ga 4p. A shell may have gaps between its marks, so its centre is a mean and needn't be a level. Weight in a distant band can pull a mark far out, and the centre too.", "Densities of states are of both spins, and are converged to about 5%, except beside narrow peaks and in dips. Those at the Fermi level are averaged over about 0.1 eV, so beside a steep edge they take in its tail.", "The rest of the states lies in shells that aren't named, such as most elements' outer s, or in no orbital, as between the atoms. Most metals' empty p shells aren't projected on, so their neighbours' counts and shares take in part of that weight.", "The remaining notes are on the crystal's structure and ground state.", "r²SCAN puts the magnetic metals Cr, Fe and Co too low in energy beside many of their compounds, so one that has been made can seem unstable, most of all where that element is among its competing phases.", "r²SCAN can give a metal moments that are too large, or that the real one lacks, and can choose the wrong order."], "values": {"filled_shells": {"Cr 3d": {"electrons_per_atom": 5.0, "centre_eV": -3.18, "lower_mark_eV": -4.7, "upper_mark_eV": -1.2}, "Fe 3d": {"electrons_per_atom": 6.8, "centre_eV": -2.52, "lower_mark_eV": -4.6, "upper_mark_eV": -0.8}, "Ga 4s": {"electrons_per_atom": 1.3, "centre_eV": -7.85, "lower_mark_eV": -9.6, "upper_mark_eV": -2.9}, "Ga 4p": {"electrons_per_atom": 2.9, "centre_eV": -3.99, "lower_mark_eV": -6.5, "upper_mark_eV": -1.0}}, "states_at_the_fermi_level_per_eV_per_atom": 0.56, "mean_states_per_eV_per_atom_in_ranges_from_the_fermi_level": {"−1.5 to 0 eV": 1.17, "−0.3 to 0 eV": 0.59, "0 to 0.3 eV": 0.53, "0 to 1.5 eV": 0.68}, "shares_at_the_fermi_level_percent": {"Fe 3d": 76, "Cr 3d": 8, "Ga 4p": 3, "the rest": 13}, "states_at_the_fermi_level_per_eV_per_atom_of_its_element": {"Cr 3d": 0.69, "Fe 3d": 0.49, "Ga 4s": 0.027, "Ga 4p": 0.23}}, "structure": {"cell": {"a": 5.847, "b": 8.085, "c": 8.073}, "sites": [["Cr", "2a", 0, 0, 0], ["Fe", "2c", 0.5, 0, 0.5], ["Fe", "2d", 0, 0, 0.5], ["Fe", "4e", 0.25, 0.25, 0], ["Fe", "4f", 0.25, 0.25, 0.5], ["Fe", "8n", 0, 0.2523, 0.2482], ["Fe", "8o", 0.2481, 0, 0.2554], ["Ga", "2b", 0.5, 0, 0]], "relaxed_in": "r²SCAN", "starting_structure": "a calculated one from the Alexandria database"}, "ground_state": {"method": "r²SCAN", "program": "our DFT code", "energy_above_hull_meV_per_atom": 29, "magnetic_order": "ferrimagnetic"}, "notes_on_the_results": {"notes": ["Within 1.5 eV of the Fermi level the density of states, per eV and atom and averaged over about 0.1 eV, is highest (1.69) at −1.25 eV. Within 1.5 eV of the Fermi level it is lowest (0.51) at +0.15 eV."]}, "run_times": {"this_property": ["Our DFT code, r²SCAN single point with density of states (16 atoms, 320 k-points, 1,568-point k-mesh for the density of states, spin-polarised): 3.1 min on 16 vCPUs (Intel Xeon)."]}}